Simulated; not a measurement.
{"formula": "Mg3RhAl3Si2", "space_group": "P-62m", "property": "optical response and colour of a metal", "method": {"name": "r²SCAN", "program": "dft", "known_error": "In our tests on 21 metals, its reflectance near 633 nm missed the measured one by 4 percentage points in the median, but by 19 to 28 in copper, TiN and AuAl₂, and in an earlier test by 38 in VN."}, "notes": ["The spectrum is that of independent particles, without local fields or spin–orbit coupling. The free electrons' damping isn't calculated, but taken as 0.1 eV. The transitions between bands are smeared by 0.1 eV, and their lifetimes, which would smooth peaks and dips, are left out.", "A reflectance is a flat surface's at normal incidence, and the colour is that of its mirror reflection in daylight. They and ε are means over polarisations. The film is free-standing and has that mean ε, and the sunlight is AM1.5G. The sphere is far smaller than the wavelength, and a value for a range is a mean over photon energy. The dip is the lowest clear local minimum from 390 to 750 nm, and its place is only rough.", "The lowest plasmon is taken as the first energy at which ε₁ rises through zero with an ε₂ under 2, or under 5 if that zero is sharp. The strongest peak of energy loss can lie far higher. Over 8 eV ε₁ often grazes zero, so the plasmon can be many eV wide, and another zero could have counted. Its energy hasn't been tested against measurement."], "values": {"unscreened_plasma_energy_of_free_electrons_eV": 5.34, "least_unscreened_plasma_energy_over_polarisations_eV": 5.19, "polarisation_of_plasmon_and_onset": "none, as they are those of the mean ε", "lowest_plasmon_eV": 16.06, "interband_onset_eV": null, "reflectance_percent": {"450 nm": 50, "550 nm": 54, "633 nm": 55, "650 nm": 54}, "permittivity_at_633_nm": {"ε1": 5.3, "ε2": 24}, "dip_in_reflectance": {"wavelength_nm": 470, "reflectance_percent": 49}, "interband_ε2": {"0.5 eV": 13, "0.75 eV": 17, "1 eV": 17, "1.25 eV": 19, "1.5 eV": 21, "2 eV": 24, "3 eV": 23, "5 eV": 8.6}, "colour_CIELAB": {"L*": 78, "a*": 2, "b*": 3, "C*": 4}, "sunlight_absorbed_by_an_opaque_piece_percent": 43, "daylight_through_a_10_nm_film_percent": 21, "width_of_hyperbolic_range_eV": 0.0, "absorption_of_a_small_sphere_in_water_um2_per_um3": {"400 to 700 nm": 12, "700 to 1350 nm": 6.1}, "mean_interband_ε2_from_800_to_2500_nm": 18}, "structure": {"cell": {"a": 6.664, "c": 3.961}, "sites": [["Mg", "3f", 0.4055, 0, 0], ["Rh", "1a", 0, 0, 0], ["Al", "3g", 0.7547, 0, 0.5], ["Si", "2d", "1/3", "2/3", 0.5]], "relaxed_in": "r²SCAN", "starting_structure": "a calculated one from the Alexandria database"}, "ground_state": {"method": "r²SCAN", "program": "dft", "energy_above_hull_meV_per_atom": 60, "magnetic_order": "none"}, "notes_on_the_results": {"notes": ["The free electrons' plasma energy is 5.34 eV (5.2 across c and 5.6 along c). The mean ε₁ first rises through zero at 1.17 eV, but with an ε₂ of 20 that is too damped to count as a plasmon. The lowest zero that is sharp, or has little loss, is the plasmon at 16.06 eV.", "Up to 8 eV, the mean ε₂ of the transitions between bands has local peaks of 24 at 2.0 eV and 23 at 3.0 eV. It is already over 1 at 0.3 eV, the lowest energy that is looked at, so no onset is given. A clear window, in which it stays under 1 just above the plasmon, is looked for only where the plasmon lies under 5 eV.", "At 633 nm, by axis, ε is 9.7 + 26i across c and −3.4 + 20i along c. Depending on the polarisation, it reflects 54% across c and 57% along c, a contrast of 4 points by the unrounded values.", "The absorption of a small sphere of it in water has no strong, clear peak between 0.5 and 5 eV, but rises to 50 μm² per μm³ by 5 eV. The sphere's plasmon needs ε₁ near −3.5 and a small ε₂.", "From 1.80 eV to 2.18 eV, ε₁ is negative for one polarisation and positive for another, and that is the widest of several such stretches. But to count as hyperbolic it has to be larger in size than ε₂ in both, and no such range is 0.05 eV wide. Within that stretch it comes nearest at 2.00 eV, where ε is 8.3 + 27i across c and −3.3 + 19i along c."]}, "run_times": {"this_property": ["r²SCAN single point with independent-particle optics (9 atoms, 539 k-points, 84 bands, k·p interpolation between the k-points): 56 s on 4 vCPUs (AMD EPYC)."]}}